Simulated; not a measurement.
{"formula": "Rb3Sm2ErTe6", "space_group": "C2/m", "property": "relaxed structure and formation energy", "method": {"name": "r²SCAN+rVV10", "program": "our DFT code"}, "notes": ["A learned potential took the relaxation's first steps, and DFT finished it. No distortion of lower symmetry was looked for, except any that an order of spins or orbitals brings, so the crystal may be unstable against one.", "The hull is built from a list of measured and predicted phases of these elements, in the same method. Most of those were relaxed by a learned potential and then loosely by DFT, which in a few left the potential's cell as it was.", "A label such as Rb1 counts that element's sites, in the structure's order.", "The formation energy is relative to bcc Rb, rhombohedral Sm, hcp Er (taken without spin, though weak 5d moments would lower that metal by about 20 meV per atom in r²SCAN with 4f frozen) and trigonal Te.", "Our list of phases has no other structure of this formula, so none was compared.", "Sm and Er are calculated as trivalent, with their 4f electrons held in the core, so those moments and levels are left out. Their PAW files are pslibrary's, regenerated with an added f projector that was set by agreement with VASP.", "Holding 4f in the core leaves false steps in formation energy from one lanthanide to the next. The energy above the hull mostly cancels these steps. A frozen 4f shell overstates the lanthanides' contraction. In our r²SCAN tests against measured cells, insulators' volumes were typically 2% too large with Pr or Nd and 1 to 2% too small with Dy to Tm, against 0.5% too large with Y, La or Lu. Sm's empty 4f level may really lie below the conduction band, and narrow the gap.", "The gap in r²SCAN+rVV10 is typically 20 to 30% too narrow, by our tests."], "values": {"formation_energy_eV_per_atom": -1.655, "energy_above_hull_meV_per_atom": 1, "band_gap_eV": 1.55, "gap_is_direct": false, "least_direct_gap_eV": 2.14, "density_g_per_cm3": 5.53, "volume_Å3_per_atom": 37.31, "magnetic_order_without_4f_moments": "none", "dimensions_of_bonding": 3, "is_polar": false, "nearest_neighbours_Å": {"Er–Te": 3.08, "Sm–Te": 3.14, "Rb–Te": 3.6}, "neighbours": {"Rb1": "6 Te (4 at 3.60 and 2 at 3.65 Å) [RbTe₆ octahedron, angles 76 to 104°]", "Rb2": "6 Te (2 at 3.60, 2 at 3.61 and 2 at 3.63 Å) [RbTe₆ octahedron, angles 76 to 103°]", "Sm": "6 Te (2 at 3.14 and 4 at 3.15 Å) [SmTe₆ octahedron, angles 86 to 93°]", "Er": "6 Te at 3.08 Å [ErTe₆ octahedron]", "Te1": "1 Er at 3.08 Å, 2 Sm at 3.15 Å and 3 Rb (2 at 3.61 and 1 at 3.65 Å)", "Te2": "1 Er at 3.08 Å, 2 Sm at 3.14 and 3.15 Å and 3 Rb (2 at 3.60 and 1 at 3.63 Å)"}, "lowest_mixture_of_other_formulas": [{"formula": "RbSmTe2", "space_group": "R-3m", "share_of_atoms": 0.667, "formation_energy_eV_per_atom": -1.669, "structure_is_from": "the Materials Project"}, {"formula": "RbErTe2", "space_group": "R-3m", "share_of_atoms": 0.333, "formation_energy_eV_per_atom": -1.63, "structure_is_by_analogy": true}], "energy_above_that_mixture_meV_per_atom": 1}, "structure": {"cell": {"a": 7.827, "b": 13.557, "c": 8.833, "beta": 107.19}, "sites": [["Rb", "2a", 0, 0, 0], ["Rb", "4g", 0, 0.331, 0], ["Sm", "4h", 0, 0.1663, 0.5], ["Er", "2d", 0, 0.5, 0.5], ["Te", "4i", 0.2416, 0, 0.7043], ["Te", "8j", 0.2311, 0.3366, 0.7033]], "relaxed_in": "r²SCAN+rVV10", "before_relaxation": {"source": "a calculated one from the Alexandria database", "space_group": "C2/m", "cell": {"a": 7.912, "b": 13.706, "c": 8.957, "beta": 107.12}, "sites": [["Rb", "2a", 0, 0, 0], ["Rb", "4g", 0, 0.3314, 0], ["Sm", "4h", 0, 0.1664, 0.5], ["Er", "2d", 0, 0.5, 0.5], ["Te", "4i", 0.2405, 0, 0.7016], ["Te", "8j", 0.2303, 0.3365, 0.7009]]}}, "notes_on_the_results": {"notes": ["Through its 6 Te, Sm shares edges with 3 Sm and 3 Er. Through its 6 Te, Er shares edges with 6 Sm. That count leaves out Rb.", "No moments survive from a start with parallel spins.", "The band gap is indirect, from Γ to the zone-boundary point k = (0, 1, 0). The least direct gap lies at a point near k = (0, 0.89, 0). The calculation leaves out spin–orbit coupling, which may narrow its gap. In our tests on 257 tellurides, it took 0.2 eV off the gap in the median, and up to 0.6. Here k is in the reciprocal axes of the conventional cell.", "A further run with spin–orbit coupling gave no result, since in it the electrons did not reach self-consistency."], "on_the_method": {"known_error": "On compounds with a large volume per atom in our tests, it missed measured formation enthalpies by 0.06 eV per atom and volumes by 1.7% on average. Its competing phases and elements may have used any of our builds. Put on one zero, their energies agreed within 0.13 meV per atom in nine of ten, but about one magnetic run in fifty ended in another state."}}, "run_times": {"relaxation_and_ground_state": ["The learned potential PET-OMat, first guess at the structure, which DFT may not use (12 atoms): 7 s on 4 vCPUs (Intel Xeon).", "Our DFT code, r²SCAN+rVV10 single point (12 atoms, 3×3×3 k-mesh, spin-polarised): 33 s on 4 vCPUs (Intel Xeon).", "Our DFT code, r²SCAN+rVV10 relaxation, 2 runs (12 atoms): 22 s (3×3×3 k-mesh, 5 steps) and 23 s (100 k-points, 2 steps) on 16 vCPUs (Intel Xeon).", "Our DFT code, r²SCAN+rVV10 single point with band energies, 3 runs (12 atoms, 3×3×3 k-mesh): from 5 s (bands at 39 k-points) to 20 s (bands at 66 k-points) on 16 vCPUs, summing to 39 s.", "Our DFT code, r²SCAN+rVV10 single point with band energies (12 atoms, 3×3×3 k-mesh, bands at 9 k-points): 21 s on 4 vCPUs (Intel Xeon)."]}}